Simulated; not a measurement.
{"formula": "La2MnO2Se2", "space_group": "P-4m2", "property": "electric field gradients and quadrupole couplings", "method": {"name": "r²SCAN", "program": "dft", "known_error": "In our tests on 74 crystals, none a known magnet or with a U, 83 quadrupole couplings lay typically 10% from the measured ones, but small ones can be far off, and in four salts with nearly degenerate d orbitals Fe's Mössbauer splittings were mostly 1.6 to 3 times too large."}, "notes": ["The gradients are for atoms at rest. Vzz is the tensor's principal value of largest size. A coupling is the size of eQVzz/h, for the isotope's tabulated quadrupole moment Q (Stone, IAEA, INDC(NDS)-0833, 2021). A site's number counts its element's sites in the structure's order.", "The gradients are those of the magnetic state, whose order, uneven filling of the orbitals or slight distortion can give a site a gradient or an asymmetry that the structure's symmetry forbids. Where it makes a site's atoms differ, the largest is given. An NQR line leaves out the hyperfine field of that order, which would split it.", "The remaining notes are on the crystal's structure and ground state.", "r²SCAN can choose the wrong magnetic order, or give one to a crystal that really has none."], "caution": "Some of these results are doubtful; see the notes after them.", "structure": {"cell": {"a": 4.052, "c": 9.099}, "sites": [["La", "2g", 0, 0.5, 0.3642], ["Mn", "1a", 0, 0, 0], ["O", "1c", 0.5, 0.5, 0.5], ["O", "1d", 0, 0, 0.5], ["Se", "2g", 0, 0.5, 0.831]], "relaxed_in": "r²SCAN", "starting_structure": "a guess, made by putting other elements into another crystal's structure, and relaxing or resizing it with learned potentials"}, "values": {"sites": {"La": {"Vzz_1e21_V_per_m2": 8.28, "asymmetry": 0.29, "isotope": "139La", "quadrupole_coupling_size_MHz": 41.3, "highest_NQR_line_MHz": 8.76}, "Mn": {"Vzz_1e21_V_per_m2": -0.32, "asymmetry": 0.0, "Vzz_axis": "along c", "isotope": "55Mn", "quadrupole_coupling_size_MHz": 2.51, "highest_NQR_line_MHz": 0.754}, "O1": {"Vzz_1e21_V_per_m2": 0.65, "asymmetry": 0.0, "isotope": "17O", "quadrupole_coupling_size_MHz": 0.402, "highest_NQR_line_MHz": 0.121}, "O2": {"Vzz_1e21_V_per_m2": 0.89, "asymmetry": 0.0, "isotope": "17O", "quadrupole_coupling_size_MHz": 0.55, "highest_NQR_line_MHz": 0.165}, "Se": {"Vzz_1e21_V_per_m2": 9.66, "asymmetry": 0.81}}}, "ground_state": {"method": "r²SCAN", "program": "dft", "energy_above_hull_meV_per_atom": 0, "magnetic_order": "antiferromagnetic"}, "notes_on_the_results": {"notes": ["By Löwdin's projections, Mn's d orbitals hold 5.39 electrons, and dxy + dx²−y² − (dxz + dyz)/2 − dz² is −0.01, with z along the axis of Vzz. These counts move charge from anions to cations, so they compare only between sites with like neighbours, and to about 0.03 electron. A positive imbalance makes Vzz more positive, but uneven p orbitals, which aren't counted, often outweigh it.", "Where the asymmetry is near 1, Vzz's sign and axis say little.", "The remaining notes are on the crystal's structure and ground state.", "Without a U, the gap in r²SCAN of a compound with moments on an open d shell can be several times too narrow."]}, "run_times": {"this_property": ["r²SCAN single point with electric field gradients (14 atoms, 147 k-points, spin-polarised): 55 s on 4 vCPUs (AMD EPYC).", "r²SCAN single point (14 atoms, 147 k-points, spin-polarised): 75 s on 4 vCPUs (AMD EPYC).", "Together these used 8.7 vCPU-minutes."]}}